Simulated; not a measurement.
{"formula": "BaN", "space_group": "C2/m", "property": "electric field gradients and quadrupole couplings", "method": {"name": "r²SCAN+rVV10", "program": "dft", "known_error": "In our tests on 74 crystals, none a known magnet or with a U, 83 quadrupole couplings lay typically 10% from the measured ones, but small ones can be far off, and in four salts with nearly degenerate d orbitals Fe's Mössbauer splittings were mostly 1.6 to 3 times too large."}, "notes": ["The gradients are for atoms at rest. Vzz is the tensor's principal value of largest size. A coupling is the size of eQVzz/h, for the isotope's tabulated quadrupole moment Q (Stone, IAEA, INDC(NDS)-0833, 2021).", "The gradients are those of the magnetic state, whose order, uneven filling of the orbitals or slight distortion can give a site a gradient or an asymmetry that the structure's symmetry forbids. Where it makes a site's atoms differ, the largest is given. An NQR line leaves out the hyperfine field of that order, which would split it."], "caution": "Some of these results are doubtful; see the notes after them.", "structure": {"cell": {"a": 7.99, "b": 4.017, "c": 8.07, "beta": 114.69}, "sites": [["Ba", "4i", 0.2268, 0, 0.2018], ["N", "4i", 0.4481, 0, 0.045]], "relaxed_in": "r²SCAN+rVV10", "starting_structure": "a calculated one from the Alexandria database"}, "values": {"sites": {"Ba": {"Vzz_1e21_V_per_m2": -12.2, "asymmetry": 0.53, "isotope": "137Ba", "quadrupole_coupling_size_MHz": 69.4, "highest_NQR_line_MHz": 36.3}, "N": {"Vzz_1e21_V_per_m2": 1.85, "asymmetry": 0.65, "Vzz_axis": "towards a neighbouring N", "isotope": "14N", "quadrupole_coupling_size_MHz": 0.915, "highest_NQR_line_MHz": 0.835}}}, "ground_state": {"method": "r²SCAN+rVV10", "program": "dft", "energy_above_hull_meV_per_atom": 63, "magnetic_order": "ferromagnetic", "kind_of_order_is_decided_in_this_method": false}, "notes_on_the_results": {"notes": ["By Löwdin's projections, N's p orbital along the axis of Vzz holds 1.17 electrons, and the two across it 1.34 each on average. These counts move charge from anions to cations, so they compare only between sites with like neighbours, and to about 0.03 electron. In our tests an imbalance of under 0.2 electron followed the gradient poorly.", "At Ba, a coarser mesh of k-points may change the gradient by up to a quarter, or by 0.04 × 10²¹ V/m² where it is small.", "The remaining notes are on the crystal's structure and ground state.", "The crystal's relaxation began in space group P-1 with 4 atoms in the primitive cell, and ended within 0.03 Å of the higher symmetry of space group C2/m.", "Another structure of this formula, one built by analogy with a form of SrN, in space group C2/m too but with its atoms arranged differently, lies 41 meV per atom below the crystal.", "The magnetic order is undecided, since no order with opposed spins was tried. DFT often gives a metal weak moments that the real one lacks, so this one's may not be real."]}, "run_times": {"this_property": ["r²SCAN+rVV10 single point with electric field gradients, 2 runs (4 atoms, spin-polarised): 8.9 min (9,072 k-points) and 15 min (3,420 k-points) on 16 vCPUs (Intel Xeon).", "r²SCAN+rVV10 single point (4 atoms, 2,016 k-points, spin-polarised): 4.3 min on 16 vCPUs (Intel Xeon).", "Together these used 7.6 vCPU-hours."]}}